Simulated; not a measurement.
{"formula": "C11H12ClNO4S", "space_group": "P-1", "property": "band gap", "method": {"name": "HSE06, without phonons or spin–orbit coupling, but for the values that name the coupling", "program": "dft", "known_error": ""}, "notes": ["Coordinates of k are in the reciprocal axes of the conventional cell."], "values": {"band_gap_eV": 3.72, "gap_type": "indirect, but nearly direct", "valence_top_at": "zone-boundary point k = (0.5, 0.5, 0)", "conduction_bottom_at": "zone-boundary point k = (0.5, 0, 0.5)", "least_direct_gap_eV": 3.75, "least_direct_gap_at": "zone-boundary point k = (0.5, 0, 0.5)", "band_gap_with_spin_orbit_eV": 3.72}, "structure": {"cell": {"a": 7.563, "b": 7.689, "c": 9.972, "alpha": 88.41, "beta": 85.47, "gamma": 84.14}, "sites": [["C", "2i", 0.0139, 0.2361, 0.487], ["C", "2i", 0.0382, 0.173, 0.3487], ["C", "2i", 0.0834, 0.2833, 0.7125], ["C", "2i", 0.0892, 0.6271, 0.2592], ["C", "2i", 0.1361, 0.2187, 0.5856], ["C", "2i", 0.1416, 0.7862, 0.8563], ["C", "2i", 0.1562, 0.6841, 0.4806], ["C", "2i", 0.1972, 0.1013, 0.296], ["C", "2i", 0.212, 0.6133, 0.3557], ["C", "2i", 0.2971, 0.4886, 0.0967], ["C", "2i", 0.3584, 0.1762, 0.7967], ["H", "2i", 0.0556, 0.6936, 0.9045], ["H", "2i", 0.1115, 0.9137, 0.902], ["H", "2i", 0.2686, 0.1535, 0.5643], ["H", "2i", 0.2798, 0.7386, 0.8708], ["H", "2i", 0.2939, 0.4463, -0.0062], ["H", "2i", 0.3133, 0.0927, 0.3533], ["H", "2i", 0.335, 0.3766, 0.1621], ["H", "2i", 0.3456, 0.5497, 0.3362], ["H", "2i", 0.3521, 0.0431, 0.7633], ["H", "2i", 0.3921, 0.5859, 0.1024], ["H", "2i", 0.4142, 0.1725, 0.8939], ["H", "2i", 0.4404, 0.2454, 0.7223], ["O", "2i", 0.1207, 0.5636, 0.134], ["O", "2i", 0.1845, 0.2663, 0.8179], ["O", "2i", 0.3652, 0.5483, 0.6717], ["O", "2i", 0.4186, 0.8328, 0.5718], ["N", "2i", 0.1227, 0.8003, 0.7117], ["S", "2i", 0.2914, 0.7086, 0.6095], ["Cl", "2i", 0.2399, 0.0151, 0.1374]], "relaxed_in": "r²SCAN+rVV10", "starting_structure": "a measured one from the Crystallography Open Database"}, "ground_state": {"method": "r²SCAN+rVV10", "program": "dft", "energy_above_hull_meV_per_atom": 327, "band_gap_eV": 2.98, "magnetic_order": "none"}, "notes_on_the_results": {"notes": ["Spin–orbit coupling doesn't change the gap in r²SCAN on this structure, and so is taken not to change HSE06's."]}, "run_times": {"this_property": ["HSE06 single point with band energies (60 atoms, 18 k-points, bands at 6 k-points): 29 s on 32 vCPUs (Intel Xeon).", "r²SCAN single point, 2 runs (60 atoms): 7 s (18 k-points) and 10 s (72 k-points) on 16 vCPUs (AMD EPYC).", "r²SCAN single point with band energies, 2 runs (60 atoms, 18 k-points): 10 s (bands at 30 k-points) and 34 s (bands at 80 k-points) on 16 vCPUs.", "r²SCAN+SOC single point with band energies (60 atoms, 18 k-points, with a search for the band edges over many further k-points): 20 s on 16 vCPUs (AMD EPYC).", "Together these used 37 vCPU-minutes.", "Of these, the runs added for a study of the band edges with spin–orbit coupling (methods run: r²SCAN, r²SCAN+SOC) used 22 vCPU-minutes.", "A calculation may also rest on runs that weren't added for it."]}}